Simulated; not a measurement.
{"formula": "CaPb2PuO6", "space_group": "P2_1/c", "property": "effective masses", "method": {"name": "r²SCAN without spin–orbit coupling or phonons, as the bare bands' conductivity masses, averaged over each edge's carriers at 300 K", "program": "The DFT code and BoltzTraP2 26.3.1"}, "notes": ["A carrier's mass is the harmonic mean over directions.", "The distance to the next band is the least at one k-point, among the states within 0.1 eV of the edge.", "A density-of-states mass is that of one band with both spins which would hold as many carriers.", "The moments are held in their order, which a real crystal may have lost at 300 K. Another order, even of nearly the same energy, can halve or double a heavy mass.", "In reality an actinide's 5f bands are much changed by spin–orbit coupling and by correlation, which are left out, so the figures for any edge that is made of them are only a rough guide.", "Coordinates of k are in the reciprocal axes of the conventional cell.", "The remaining notes are on the crystal's structure and ground state.", "A partly filled 5f shell has several states in r²SCAN, and a calculation can end in one that is up to 0.1 eV per atom above the lowest, with another gap and another ranking of the magnetic orders.", "r²SCAN puts the filled 5f levels of plutonium too high and the empty ones too low, so the real gap may be much wider than r²SCAN's, as it was by 1.5 to 2 eV in our tests of three dioxides.", "r²SCAN can choose the wrong magnetic order, or give one to a crystal that really has none."], "caution": "Some of these results are doubtful; see the notes after them.", "structure": {"cell": {"a": 5.861, "b": 6.116, "c": 10.586, "beta": 123.78}, "sites": [["Ca", "2a", 0, 0, 0], ["Pb", "4e", 0.251, 0.0539, 0.7255], ["Pu", "2d", 0.5, 0, 0.5], ["O", "4e", 0.1715, 0.1675, 0.4852], ["O", "4e", 0.2906, 0.7364, 0.4604], ["O", "4e", 0.3449, 0.0464, 0.2573]], "relaxed_in": "r²SCAN", "starting_structure": "a calculated one from the Alexandria database"}, "values": {"electron_mass_mₑ": 10, "electron_masses_by_direction_mₑ": {"at 4° from a": 5.1, "at 4° from the normal to the ab plane": 15, "along b": 29}, "electron_density_of_states_mass_mₑ": 6.6, "effective_density_of_conduction_states_at_300_K_per_cm3": 4.3e+20, "conduction_bottom_at": "zone-boundary point k = (0.5, 0, −1)", "distance_to_the_next_conduction_band_of_its_spin_eV": 0.0, "distance_to_the_conduction_bottom_of_the_other_spin_eV": 0.59, "hole_mass_mₑ": 4.7, "hole_masses_by_direction_mₑ": {"at 15° from the normal to the bc plane": 2.3, "along b": 6.9, "at 15° from c": 16}, "hole_density_of_states_mass_mₑ": 3.8, "effective_density_of_valence_states_at_300_K_per_cm3": 1.8e+20, "valence_top_at": "zone-boundary point k = (0.5, 0, −1)", "distance_to_the_next_valence_band_of_its_spin_eV": 0.07, "distance_to_the_valence_top_of_the_other_spin_eV": 0.65}, "ground_state": {"method": "r²SCAN", "program": "dft", "energy_above_hull_meV_per_atom": 58, "magnetic_order": "ferromagnetic", "kind_of_order_is_decided_in_this_method": false}, "notes_on_the_results": {"notes": ["HSE06 puts the conduction bottom at zone-boundary point k = (0, 0.5, 0.5), so the electrons' masses may differ from these.", "HSE06 puts the valence top at zone-boundary point k = (0.5, 0.5, −0.5), so the holes' masses may differ from these.", "The gap of these bands, 0.90 eV, is well under HSE06's, 2.34, so their edges may be other states than the real ones, or have other shapes.", "The remaining notes are on the crystal's structure and ground state.", "The ground state's moments on plutonium are the spins alone, without the orbital moments that spin–orbit coupling brings. The real moments on plutonium, and their order, may be quite different, or they may vanish.", "The magnetic order is undecided, since the lowest states are too close to rank with confidence.", "The gap depends on the order: in r²SCAN and on the same k-points, another state, with opposed spins and no net moment, has a gap that is 0.11 eV wider."], "on_the_method": {"known_error": "We have no test on magnets or on bands as narrow as its electrons' and holes', whose masses depend strongly on the functional, and whose real carriers often hop as small polarons."}}, "run_times": {"this_property": ["r²SCAN single point with band energies, 5 runs (20 atoms, 144 k-points, spin-polarised): from 1.7 min (bands at 55 k-points) to 7.2 min (bands at 320 k-points) on 16 vCPUs (Intel Xeon), summing to 21 min.", "BoltzTraP2, band interpolation and Boltzmann transport (20 atoms, 6 bands, 497 irreducible k-points): 5 s on 4 vCPUs (Intel Xeon).", "Together these used 5.5 vCPU-hours."]}}